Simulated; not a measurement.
{"formula": "Pt3In5Sn", "space_group": "C2/c", "property": "relaxed structure and formation energy", "method": {"name": "r²SCAN", "program": "our DFT code", "known_error": "On alloys and other crystals with few anions or none in our tests, it missed measured formation enthalpies by 0.05 eV per atom and volumes by 1.5% on average. Its competing phases and elements may have used any of our builds. Put on one zero, their energies agreed within 0.13 meV per atom in nine of ten, but about one magnetic run in fifty ended in another state."}, "notes": ["A learned potential took the relaxation's first steps, and DFT finished it. No distortion of lower symmetry was looked for, except any that an order of spins or orbitals brings, so the crystal may be unstable against one.", "The values with spin–orbit coupling rest on a further run, with no atom moved. All the others leave it out. In our tests on six compounds, our DFT code and VASP differed by 0.01 eV per atom on average in the coupling's effect on the formation energy.", "The hull is built from a list of measured and predicted phases of these elements, in the same method. Most of those were relaxed by a learned potential and then loosely by DFT, which in a few left the potential's cell as it was.", "In our tests the cohesive energies of 22 transition metals missed by 0.4 eV per atom on average, and a compound carries its elements' errors in proportion.", "The states at the Fermi level are averaged over about 0.1 eV.", "A label such as Pt1 counts that element's sites, in the structure's order.", "The formation energy is relative to fcc Pt, tetragonal In and grey Sn.", "Our list of phases has no other structure of this formula, so none was compared.", "r²SCAN puts grey tin, the reference for Sn, about 0.1 eV per atom too far below white tin, the metal (against the real difference in Mehl et al., arXiv:2010.07168). So a metal's formation energy can be about 0.1 eV too high for each Sn atom, as our fit to measured intermetallics also finds, with a wide scatter. That changes its energy above the hull only where elemental Sn is a competing phase."], "values": {"formation_energy_eV_per_atom": -0.594, "energy_above_hull_meV_per_atom": 0, "cohesive_energy_eV_per_atom": 4.18, "band_gap_eV": 0.0, "states_at_fermi_level_per_eV_per_atom": 0.34, "unenhanced_sommerfeld_coefficient_mJ_per_K2_per_mol_of_atoms": 0.81, "density_g_per_cm3": 10.77, "volume_Å3_per_atom": 21.9, "magnetic_order": "none", "formation_energy_with_spin_orbit_eV_per_atom": -0.578, "band_gap_with_spin_orbit_eV": 0.0, "states_at_fermi_level_with_spin_orbit_per_eV_per_atom": 0.35, "dimensions_of_bonding": 3, "is_polar": false, "nearest_neighbours_Å": {"Pt–Sn": 2.74, "Pt–In": 2.76}, "neighbours": {"Pt1": "2 Sn at 2.75 Å and 6 In (4 at 2.78 and 2 at 2.79 Å)", "Pt2": "1 Sn at 2.74 Å and 7 In at 2.76 to 2.80 Å", "In1": "4 Pt (2 at 2.76 and 2 at 2.78 Å), 2 Sn at 3.19 and 3.22 Å and 4 In at 3.20 Å", "In2": "4 Pt (2 at 2.78, 1 at 2.79 and 1 at 2.80 Å), 5 In at 3.13 to 3.23 Å and 1 Sn at 3.24 Å", "In3": "4 Pt (3 at 2.77 and 1 at 2.79 Å), 5 In at 3.17 to 3.23 Å and 1 Sn at 3.23 Å", "Sn": "4 Pt (2 at 2.74 and 2 at 2.75 Å) and 6 In at 3.19 to 3.24 Å"}, "lowest_mixture_of_other_formulas": [{"formula": "PtIn2", "space_group": "Fm-3m", "share_of_atoms": 0.667, "formation_energy_eV_per_atom": -0.608, "structure_is_from": "the Materials Project"}, {"formula": "PtInSn", "space_group": "F-43m", "share_of_atoms": 0.333, "formation_energy_eV_per_atom": -0.558, "structure_is_from": "OQMD"}], "energy_above_that_mixture_meV_per_atom": -3}, "structure": {"cell": {"a": 14.341, "b": 6.413, "c": 9.035, "beta": 108.38}, "sites": [["Pt", "4a", 0, 0, 0], ["Pt", "8f", 0.164, 0.4941, 0.332], ["In", "4e", 0, 0.7476, 0.25], ["In", "8f", 0.1683, 0.2465, 0.0813], ["In", "8f", 0.1679, 0.2501, 0.5868], ["Sn", "4e", 0, 0.2452, 0.25]], "relaxed_in": "r²SCAN", "before_relaxation": {"source": "a guess, made by putting other elements into another crystal's structure, and relaxing or resizing it with learned potentials", "space_group": "C2/c", "cell": {"a": 14.331, "b": 6.415, "c": 9.063, "beta": 108.36}, "sites": [["Pt", "4a", 0, 0, 0], ["Pt", "8f", 0.1646, 0.4943, 0.3323], ["In", "4e", 0, 0.7473, 0.25], ["In", "8f", 0.1684, 0.247, 0.0817], ["In", "8f", 0.1677, 0.2515, 0.5863], ["Sn", "4e", 0, 0.2446, 0.25]]}}, "notes_on_the_results": {"notes": ["The relaxed crystal is itself among the listed phases, one built by analogy with a form of MgPt₃In₅.", "No lower state came from starting with parallel or opposed spins."]}, "run_times": {"relaxation_and_ground_state": ["The learned potential PET-MAD, first guess at the structure, which DFT may not use (18 atoms): 12 s on 4 vCPUs (AMD EPYC).", "Our DFT code, r²SCAN single point (18 atoms, 30 k-points, spin-polarised): 41 s on 4 vCPUs (Intel Xeon).", "Our DFT code, r²SCAN single point, 11 runs: from 9 s (18 atoms, 100 k-points, light settings) to 38 s (18 atoms, 100 k-points, spin-polarised, light settings) on 16 vCPUs, summing to 3.7 min.", "Our DFT code, r²SCAN relaxation, 2 runs (18 atoms, 4 steps): 20 s (108 k-points) and 30 s (240 k-points) on 16 vCPUs (AMD EPYC).", "Our DFT code, r²SCAN single point with band energies (18 atoms, 135 k-points, bands at 172 k-points): 72 s on 16 vCPUs (Intel Xeon).", "Our DFT code, r²SCAN single point with density of states (18 atoms, 50 k-points, 400-point k-mesh for the density of states): 17 s on 16 vCPUs (AMD EPYC).", "Our DFT code, r²SCAN+SOC single point with density of states (18 atoms, 50 k-points, 400-point k-mesh for the density of states): 49 s on 16 vCPUs (AMD EPYC).", "Together these used 1.9 vCPU-hours."]}}